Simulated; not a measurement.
{"formula": "Tl2CdSiSe4", "space_group": "I-42m", "property": "spin–orbit splittings at the band edges", "method": {"name": "r²SCAN with spin–orbit coupling", "program": "dft", "known_error": "In our tests on 11 semiconductors with no atom heavier than tellurium, r²SCAN's split-off energies were typically 5% under the measured ones (in Carrier and Wei, arXiv:cond-mat/0403409), while its gaps are usually too narrow, and its spin splittings have had only one test against measurement (Sakano et al., arXiv:1205.3005)."}, "notes": ["The bands, and so the gap, were made self-consistent with spin–orbit coupling, with no atom moved.", "Coordinates of k are in the reciprocal axes of the conventional cell.", "The remaining notes are on the crystal's structure and ground state.", "Without spin–orbit coupling, a narrow gap in r²SCAN+rVV10 of a compound of Sb, Te, Hg or Tl can be too wide as well as too narrow.", "With spin–orbit coupling a gap in r²SCAN+rVV10 is usually too narrow, so it needn't be nearer the real one than the gap without."], "values": {"r²SCAN_gap_without_the_coupling_eV": 1.08, "r²SCAN_gap_with_the_coupling_eV": 0.85, "valence_top_at": "near k = (1, 0, 0.14)", "conduction_bottom_at": "zone-boundary point k = (1, 0, 0)", "valence_spin_splitting_meV": 0, "conduction_spin_splitting_meV": 0, "conduction_spin_splitting_coefficient_α_eV_Å": 0.1}, "structure": {"cell": {"a": 7.991, "c": 6.676}, "sites": [["Tl", "4c", 0, 0.5, 0], ["Cd", "2a", 0, 0, 0], ["Si", "2b", 0, 0, 0.5], ["Se", "8i", 0.1622, 0.1622, 0.2918]], "relaxed_in": "r²SCAN+rVV10", "starting_structure": "a calculated one, made by putting other elements into a structure from the Materials Project or the Crystallography Open Database and relaxing it with the learned potential PET-OMat"}, "ground_state": {"method": "r²SCAN+rVV10", "program": "dft", "energy_above_hull_meV_per_atom": 0, "magnetic_order": "none"}, "notes_on_the_results": {"notes": ["Without the coupling, neither edge is a threefold level that lies clear of the other bands, so no split-off energy is given.", "Spins at the valence edge: the band's two branches lie within 1 meV of each other. The edge lies 0.134 Å⁻¹ from the zone-boundary point k = (1, 0, 0), where time reversal makes them meet, and 3.6 meV higher than the band there. That is more than the splitting, so the edge has been moved by something else, and no linear coefficient describes it.", "Spins at the conduction edge: the band's two branches lie within 1 meV of each other. Near the zone-boundary point k = (1, 0, 0) they part by 2αk, with a linear coefficient α of 0.10 eV Å across [0 0 1] and next to nothing along it. The spins turn the opposite way to k as k goes round the point, in Dresselhaus's pattern. Their component along any one axis makes up at most 50% of their squared length, with each direction of k weighted by its splitting squared. Rashba's pattern makes up 0% of the spins' squared length, with the same weights."]}, "run_times": {"this_property": ["r²SCAN single point, 2 runs (8 atoms): 10 s (45 k-points) and 20 s (192 k-points) on 4 vCPUs (Intel Xeon).", "r²SCAN single point with band energies, 2 runs (8 atoms, 45 k-points): 17 s (bands at 15 k-points) and 23 s (bands at 36 k-points) on 4 vCPUs (Intel Xeon).", "r²SCAN+SOC single point with band energies (8 atoms, 45 k-points, with a search for the band edges over many further k-points): 28 s on 16 vCPUs (Intel Xeon).", "Together these used 12 vCPU-minutes."]}}